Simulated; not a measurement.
{"formula": "Hf5B6", "space_group": "Cmmm", "property": "surface energy and work function", "of": {"face": "(0 1 0)", "terminations": ["Hf, with B at 0.81 Å and B at 1.82 Å beneath it as cut", "Hf, with B at 0.80 Å and B at 1.76 Å beneath it as cut"]}, "method": {"name": "r²SCAN on a slab", "program": "dft", "known_error": "In our r²SCAN tests, work functions were 0.2 eV too low on average and up to 0.7 (37 faces of 16 crystals), and five elements' mean surface energies within 21% of measurement; compounds' are untested."}, "notes": ["The surface stress is rough: in our test on one face of a metal, it went from 0.8 to 1.9 N/m with the mesh and the thickness.", "The cut breaks 35.8 Hf–Hf (3.07 Å) and 17.9 Hf–B (2.76 Å) bonds per nm², for the two new faces together.", "The slab's two sides differ, so its energy and stress are their means, and any pair of numbers is in the order of the terminations.", "The slab is bare and stoichiometric. A learned potential (PET-OMat) chose its cut and starting positions, from which r²SCAN relaxed it, with its middle held. A reconstruction may have been missed, and no other thickness was tried.", "The values leave out spin–orbit coupling."], "structure": {"cell": {"a": 3.194, "b": 23.787, "c": 3.496}, "sites": [["Hf", "2a", 0, 0, 0], ["Hf", "4i", 0, 0.3874, 0], ["Hf", "4j", 0, 0.1949, 0.5], ["B", "4i", 0, 0.2712, 0], ["B", "4j", 0, 0.0788, 0.5], ["B", "4j", 0, 0.4616, 0.5]], "relaxed_in": "r²SCAN", "starting_structure": "a calculated one, made by putting other elements into a structure from the Materials Project or the Crystallography Open Database and relaxing it with the learned potential PET-OMat", "slab": {"atoms": 11, "thickness_A": 11.9, "surface_cell": {"a": 3.19, "b": 3.5, "gamma": 90.0}}}, "values": {"mean_surface_energy_J_per_m2": 1.98, "work_function_eV": [3.53, 3.88], "mean_tensile_surface_stress_averaged_over_directions_N_per_m": 4.7, "outer_atoms_move_out_from_slab_middle_A": [{"Hf": -0.08}, {"Hf": -0.05}]}, "ground_state": {"method": "r²SCAN", "program": "dft", "energy_above_hull_meV_per_atom": 17, "magnetic_order": "none"}, "run_times": {"this_property": ["The learned potential PET-OMat, first guess at the structure, which DFT may not use (11 atoms): 12 s on 4 vCPUs (AMD EPYC).", "The learned potential PET-OMat, screening and relaxations of candidate slabs, 3 runs (at most 112 atoms): from 38 s (1 face) to 4.6 min (15 faces) on 16 vCPUs, summing to 6.5 min.", "r²SCAN relaxation in a fixed cell (11 atoms, 132 k-points, cell with vacuum, 4 steps): 55 s on 4 vCPUs (Intel Xeon 6975P-C).", "r²SCAN relaxation in a fixed cell, 3 runs (cell with vacuum): from 50 s (33 atoms, 36 k-points, 5 steps) to 4.0 min (88 atoms, 24 k-points, 6 steps) on 16 vCPUs (AMD EPYC), summing to 7.0 min.", "r²SCAN single point, 2 runs (11 atoms): 44 s (272 k-points, cell with vacuum) and 47 s (1,632 k-points) on 4 vCPUs.", "r²SCAN single point, 6 runs: from 20 s (11 atoms, 1,615 k-points) to 3.4 min (88 atoms, 51 k-points, cell with vacuum) on 16 vCPUs (AMD EPYC), summing to 8.2 min.", "Together these used 6.0 vCPU-hours.", "These runs were for 4 cuts of its faces together."]}}